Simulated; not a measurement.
{"film": "amorphous In–Ga–Zn oxide (In:Ga:Zn = 4:2:3)", "defect": "a doubly ionised oxygen vacancy", "series": "Oxygen vacancies in whole cells of amorphous In–Ga–Zn oxides, from film to film", "method": "Plane-wave PAW DFT in our DFT code, at the one k-point (¼, ¼, ¼) and at the film's own fixed lattice. r²SCAN found the structures, with the middle of a smooth cutoff at 330 eV in the searches and then at 540 eV. HSE06, DD-PBE0 and HISS are single points at those structures, at 510 eV. DD-PBE0 has 1/ε∞ = 0.267 of exact exchange, by the film's calculated ε∞, and HISS is a double range-separated hybrid. An even number of electrons was relaxed without spin, and then tested for a lower magnetic state in r²SCAN, but not in the hybrids. \"HSE06, relaxed\" has each structure converged again in HSE06. The search alone was at the k-point (½, ½, ½). A site is named by the metals about its O in the perfect film. A vacancy's site is the O's place that is left over when all O are matched to those by the least movement. The vacancy was relaxed at every O, and again with each near O halfway into it. Further starts came from a learned potential, which relaxed nine hard shakes at every O, and annealed the 16 lowest sites for 16 ps at up to 900 K. The neutral vacancy was relaxed at every O and about the lowest ionised forms, with metals drawn together, but had no anneal of its own, which may raise the level. A neutral form counts only if it keeps its electrons, though one that gives them to the conduction band may lie lower. A minimum or a hop wasn't kept if its atoms that move over 0.5 Å (16 or more, for a neutral form) form a chain across the cell, and so join their own images. A glass can relax for good when it's disturbed. So at low or limiting minima the defect was undone and the film relaxed, and any gain of over 0.05 eV was added back there, and at each minimum that is nearer to that film than to the first. That test can miss a gain, so a low site may still owe some of its depth to one. It can also find a gain that a form hadn't taken, which puts that form too high. A vacancy's O was put back in its own place and in other holes, 24 of them for the lowest sites. A minimum's chain across the cell was counted from the first film. But once the search had ended, up to two refused minima of charge +2 were tested further, if they lay over 0.05 eV under the lowest and had no chain as counted from a film that had relaxed for good. Each was kept if it stayed that low after more tests for a gain, and also after allowing for its change against plain vacancies in a cell four times as large. A gain that those tests found was also added back at any kept minimum that is nearer to its film than to every earlier one. The table's energies are r²SCAN single points at 540 eV on the search's structures. An O's lowest minimum may also be one that the search for hops came upon, and the low sites were searched hardest. The cell's lowest were relaxed again at 540 eV. A linear fit of ours, of the hybrids' energies to interatomic distances, then picked any further minima of charge +2 that a hybrid might put under the lowest, and up to three of those were converged too. One was passed over if it lay in another relaxed film, or if its own or a neighbour's undoing showed a gain in r²SCAN, or by that fit one of over half its depth in a hybrid. No value is the fit's. A formation energy has the Fermi level at the same method's conduction edge, with the atoms at rest, counts O from ½O₂ and H from ½H₂, and has Kumagai and Oba's correction for a charge's images, as the mean over the cell's converged structures at that charge. The level is the Fermi level at which the lowest forms that were found at the two charges tie, wherever they lie in the cell. It's counted from that edge, so one in the gap is negative. Lengths, charges and harmonic wavenumbers are r²SCAN's. In, Ga and Zn count as bonded to O within 2.65, 2.35 and 2.5 Å, and to H within 2.45, 2.2 and 2.25. A bond to O is broken or made if it passes that by 0.15 Å on both sides.", "film's_making": "The film is modelled by 6 cubic, periodic and stoichiometric cells of 168 atoms, with no surface and no hydrogen of their own. A learned potential cooled each from a melt, at 10 K/ps from 1,900 to 700 K, at no pressure. 2 more of this film's cells were dropped for beginning to crystallise. r²SCAN relaxed the cells to zero pressure, though a cube keeps a shear stress of about 1 GPa, and aged them: it put a vacancy (neutral, and +2) or a proton at each O, or a hydride beside each metal atom, relaxed, undid that and relaxed again, and kept any form that was over 0.04 eV lower with no O–O or metal–metal bond. A wider search can still find lower ones. A sputtered or ALD film isn't made so, and its structure may differ.", "known_errors": "In six cells of different compositions, r²SCAN's search for the ionised vacancy went on with more starts at every O, about 65% more hops and a longer anneal at 1,000 K, which lowered the lowest site in two, by 0.05 and 0.15 eV (2 and 10% of the long-range barrier). None of those cells was of lowered density. A minimum that is nearer to several relaxed films than to the first takes the greatest of their gains, which may be too much. At the search's own sites every method takes r²SCAN's gain, which the lowest has in about a third of the cells. Some of a site's depth in a hybrid may be a gain of the film's that r²SCAN lacks. The remaining tests were of defects at single sites in such films. Forms in five compositions were relaxed again in cells eight times as large, in r²SCAN at the lower cutoff and with no new search. Some bare vacancies then gave their electrons to the band, and fell by 0.4 to 1.5 eV (30% of r²SCAN's gap or more), so the small cell can hold forms that a film wouldn't. They were all three neutral ones whose filled level lay within 0.3 eV of the conduction edge, three of 13 from there to 0.7, and seven of nine at +1 within 0.6, but none of 13 deeper forms. With electrons kept at the defect, 39 levels moved by 0.05 eV (root mean square; 4% of that gap), and 81 formation energies by 0.06, but 20 others, in which more than five atoms move over 0.5 Å, by 0.18 (15%). At the same structures, 16 r²SCAN levels differed in VASP by 0.04 eV, and 40 formation energies by 0.07 (root mean squares; 3 and 5% of the gap). From each method's conduction edge, 29 levels lay on average 0.57 eV higher in r²SCAN than in the RPA with G₀W₀'s edge, and 0.40 higher in HSE06 (19 and 14% of G₀W₀'s gap). DD-PBE0's and HISS's differed from the RPA's by 2 and 5% of it (root mean squares), though their gaps are 17% wider.", "lab_check": "We found no measured thermodynamic level or formation energy of this defect in an amorphous film, so those and their trends with composition are unchecked. In crystalline ZnO, each method makes the vacancy deep, with no stable +1 charge, as is observed. Its filled level's depth there was 32% (1.0 eV) less than its absorption peak's energy in HSE06, which misses our bar of 0.8 eV, and 9 to 11% less in DD-PBE0 and HISS. With no bar set, 53 neutral vacancies' filled levels in amorphous InGaZnO₄ were compared with the mean optical depths of states in two sorts of transistor, which were put down to vacancies only by comparison with DFT. On average HSE06's were 17 and 31% too shallow, DD-PBE0's 36 and 13% too deep, and HISS's within 15%. HSE06's gap of amorphous InGaZnO₄ is 21% under measured ones, and DD-PBE0's and HISS's are 8 to 9% over.", "cell": {"name": "cell 2", "atoms": "In32 Ga16 Zn24 O96", "side_Å": 12.93, "film's_density_g/cm³": 6.04, "defects_per_cm³": "5e+20"}, "table_in_r²SCAN": {"columns": "the O that was taken out and its metals; after a plain relaxation, the O whose place is vacant, the furthest move of an atom in Å and the energy; and the energy of the lowest minimum that was found with the first O's place vacant. Energies are in eV, over the table's lowest.", "rows": ["72 Ga2Zn2 72 1.2 2.03 1.81", "73 In2Zn2 73 1.0 1.78 1.78", "74 In2Zn2 127 2.2 1.34 2.55", "75 In3Zn 75 1.2 1.79 1.18", "76 In4 144 1.6 1.12 none", "77 In3Zn 77 0.5 1.87 1.56", "78 In4 78 0.5 2.28 2.28", "79 InGaZn 79 0.9 2.18 1.64", "80 In2Zn2 80 0.8 1.74 1.63", "81 In2Zn 81 0.7 1.58 1.55", "82 In3Zn 82 0.7 2.16 2.16", "83 Ga2Zn 83 0.9 1.78 1.53", "84 In2Zn 84 0.7 0.79 0.43", "85 InGaZn 85 1.0 2.11 1.64", "86 InGa2 86 1.4 2.33 2.33", "87 In2Ga 87 1.5 0.77 0.57", "88 In2Ga 88 0.6 0.84 0.55", "89 InGa2Zn 89 1.5 0.66 0.57", "90 InGaZn 90 0.5 3.05 2.62", "91 In4 91 1.2 1.36 1.36", "92 In2Zn2 92 1.0 2.04 2.04", "93 GaZn3 93 0.7 1.08 0.52", "94 InGa2 94 0.8 1.79 1.28", "95 InZn2 95 0.8 2.16 1.62", "96 In2Ga 96 0.7 2.07 1.66", "97 InGa2 97 0.9 2.56 2.56", "98 InGa2 130 1.6 1.93 4.02", "99 InGaZn 99 1.2 0.60 0.60", "100 In2Zn2 100 0.7 1.14 0.39", "101 In2Zn2 131 2.3 1.20 1.70", "102 In2Zn2 102 1.1 2.07 2.07", "103 InGa2 159 2.5 1.00 3.46", "104 In2Ga 104 1.1 1.66 1.57", "105 In2Zn2 140 2.6 0.60 none", "106 In2Zn2 106 0.6 1.41 1.41", "107 InGaZn2 107 0.8 2.58 2.58", "108 In2Ga 108 1.3 2.65 2.65", "109 In3 109 0.8 0.91 0.91", "110 In3 110 0.9 1.48 1.29", "111 GaZn3 111 0.8 2.86 2.64", "112 In3Ga 88 2.1 0.84 2.19", "113 In3 113 0.7 1.53 1.53", "114 In2Ga 114 1.3 1.15 0.87", "115 In2GaZn 115 1.0 2.69 2.69", "116 InGaZn 116 0.8 0.46 0.46", "117 InGaZn 117 0.7 1.71 1.68", "118 In2Ga 118 0.6 1.08 0.58", "119 InGaZn2 119 0.9 1.37 1.37", "120 InZn3 120 0.7 1.41 1.31", "121 In2GaZn 159 2.1 1.00 2.09", "122 In2GaZn 122 1.1 1.28 1.04", "123 Zn4 123 1.0 2.31 1.17", "124 In2GaZn 124 0.5 0.86 0.50", "125 In2Zn2 125 0.7 1.16 0.90", "126 In2GaZn 126 0.8 2.29 2.29", "127 In3Zn 127 0.7 0.68 0.64", "128 Ga2Zn2 128 1.0 2.11 2.11", "129 In2Zn 129 1.1 1.29 1.29", "130 InGa2Zn 130 0.7 1.44 1.08", "131 In2GaZn 131 0.4 1.20 1.20", "132 In3Zn 132 1.0 1.92 1.92", "133 InGaZn 133 1.0 1.96 1.96", "134 In2Zn2 134 1.0 1.08 0.74", "135 InGaZn2 135 1.3 0.05 0.05", "136 In3 136 0.7 1.94 1.78", "137 InGaZn2 137 0.9 1.15 1.15", "138 In3Ga 138 1.4 1.33 1.33", "139 InZn3 139 0.8 0.86 0.78", "140 In2Zn 140 0.8 0.60 0.60", "141 InGaZn2 141 0.9 1.64 1.56", "142 InGaZn 142 0.8 2.18 2.18", "143 In2Zn2 143 1.2 1.62 1.62", "144 In3Zn 144 0.7 1.05 0.26", "145 In2Zn2 145 1.1 2.10 2.10", "146 In2GaZn 146 0.7 0.61 0.58", "147 In2Ga 147 1.0 0.83 0.30", "148 Ga2Zn 148 1.1 2.34 1.99", "149 In4 149 0.6 0.98 0.98", "150 In4 150 0.5 1.42 1.42", "151 In4 151 0.5 1.85 1.85", "152 InGaZn 152 1.2 2.24 2.24", "153 In3Zn 153 0.6 1.91 1.87", "154 InGa2 154 1.6 1.09 1.09", "155 In3Zn 155 0.6 1.61 1.61", "156 In2GaZn 156 1.4 0.68 0.68", "157 In2Ga2 157 0.5 0.80 0.80", "158 In2Ga 158 1.4 0.54 0.26", "159 In3Zn 159 0.5 1.00 0.86", "160 InGa2Zn 160 1.3 0.98 0.94", "161 GaZn2 161 1.1 1.64 1.05", "162 GaZn2 147 1.6 0.80 0.50", "163 In2GaZn 163 0.9 0.94 0.00", "164 In2Ga 164 0.7 1.35 1.35", "165 In2Zn 165 0.5 1.61 0.73", "166 In2GaZn 166 0.7 3.00 3.00", "167 InZn2 167 0.7 1.62 1.62"], "after_a_plain_relaxation": {"mean_eV": 1.51, "standard_deviation_eV": 0.63, "mean_by_metals_eV": {"InGa2Zn": "1.03 at 3 sites", "In2Zn": "1.17 at 5 sites", "In2Ga": "1.29 at 10 sites", "InGaZn2": "1.36 at 5 sites", "In2GaZn": "1.46 at 10 sites", "In3": "1.47 at 4 sites", "In2Zn2": "1.48 at 13 sites", "In4": "1.50 at 6 sites", "In3Zn": "1.55 at 9 sites", "InGa2": "1.79 at 6 sites", "InGaZn": "1.83 at 9 sites"}}}, "cell's_gap_eV": {"r²SCAN": 1.25, "HSE06": 2.36, "DD-PBE0": 3.23, "HISS": 3.31, "HSE06, relaxed": 2.39}, "lowest_at_charge_+2": [{"site": "O 163 (In2GaZn)", "its_metals_in_the_perfect_film_(and_how_many_O_each_has)": "Ga at 1.92 Å (4 O), In at 2.12 Å (5 O), Zn at 2.12 Å (4 O), In at 2.30 Å (6 O)", "film's_change": {"furthest_move": "Ga by 1.31 Å", "move_over_0.5_Å": "4 Ga, 5 Zn, 11 O and 3 In", "bonds_broken": "2 In–O, 3 Ga–O and 7 Zn–O", "bonds_made": "4 In–O, 3 Ga–O and 7 Zn–O"}, "atoms_within_3.5_Å_xyz": "In -2.11 -0.07 1.02; O -0.55 0.38 2.30; Zn 1.90 -1.04 -1.18; O 1.19 0.56 -2.10; In 1.47 0.29 2.25; O 0.55 -2.52 -1.04; O 2.78 0.45 0.62; Ga -0.21 1.73 -2.32; O -2.72 -0.95 -0.85; O -2.44 1.86 0.21; In -1.72 -2.77 -0.62; O -1.85 -2.37 1.57; O -1.86 1.02 -2.65", "formation_energy_eV": {"r²SCAN": 1.73, "HSE06": 1.77, "DD-PBE0": 2.5, "HISS": 2.58, "HSE06, relaxed": 1.83}}, {"site": "O 163 (In2GaZn)", "its_metals_in_the_perfect_film_(and_how_many_O_each_has)": "Ga at 1.92 Å (4 O), In at 2.12 Å (5 O), Zn at 2.12 Å (4 O), In at 2.30 Å (6 O)", "film's_change": {"furthest_move": "Zn by 1.32 Å", "move_over_0.5_Å": "5 Zn, 4 Ga, 12 O and 2 In", "bonds_broken": "2 In–O, 3 Ga–O and 8 Zn–O", "bonds_made": "4 In–O, 3 Ga–O and 7 Zn–O"}, "atoms_within_3.5_Å_xyz": "In -2.10 -0.05 1.06; O 1.21 0.57 -2.03; Zn 1.95 -1.00 -1.09; O -0.55 0.38 2.36; O 0.58 -2.49 -0.99; In 1.48 0.29 2.30; Ga -0.21 1.70 -2.27; O 2.78 0.46 0.66; O -2.74 -0.97 -0.75; O -2.43 1.87 0.27; O -1.86 0.98 -2.52; In -1.71 -2.76 -0.59; O -1.81 -2.39 1.61", "formation_energy_eV": {"r²SCAN": 1.74, "HSE06": 1.83, "DD-PBE0": 2.57, "HISS": 2.69, "HSE06, relaxed": 1.9}}, {"site": "O 135 (InGaZn2)", "its_metals_in_the_perfect_film_(and_how_many_O_each_has)": "Zn at 1.97 Å (4 O), Zn at 2.02 Å (4 O), Ga at 2.10 Å (5 O), In at 2.15 Å (5 O)", "film's_change": {"furthest_move": "Zn by 1.27 Å", "move_over_0.5_Å": "3 Zn and 5 O", "bonds_broken": "1 In–O and 3 Zn–O", "bonds_made": "2 In–O and 4 Zn–O"}, "atoms_within_3.5_Å_xyz": "O -1.32 1.45 -1.42; In 2.18 -1.23 -0.23; Ga -1.53 -0.03 2.01; O -1.57 -1.68 1.23; O 1.21 -1.79 1.56; Zn -1.30 -2.35 -0.58; O 0.07 0.52 2.72; O 0.60 -2.55 -1.21; O -1.56 -1.53 -2.27; Zn 0.00 2.88 -1.36; O -2.57 1.32 1.38; O 3.10 0.01 1.12; Ga -1.30 0.65 -3.09; Ga -2.74 2.00 -0.38; O 0.15 3.38 0.53", "formation_energy_eV": {"r²SCAN": 1.78, "HSE06": 1.9, "DD-PBE0": 2.65, "HISS": 2.87, "HSE06, relaxed": 1.96}}], "lowest_at_charge_0,_from_214_starts": [{"site": "O 84 (In2Zn)", "trapped_electrons": {"of_the_highest_filled_level": "In with 3 O has 18% (and gains 0.58 e), In with 4 O has 13% (and gains 0.50 e)", "closest_of_those_metals": "In–In at 2.73 Å, against 3.16 in the perfect film"}, "film's_change": {"furthest_move": "Ga by 1.23 Å", "move_over_0.5_Å": "3 Ga, 6 Zn, 2 In and 11 O", "bonds_broken": "2 In–O, 3 Ga–O and 6 Zn–O", "bonds_made": "3 In–O, 2 Ga–O and 6 Zn–O"}, "atoms_within_3.5_Å_xyz": "In -1.86 0.11 -0.48; In -0.02 1.97 0.30; Zn 1.53 -2.05 0.29; O -1.77 -0.92 1.87; O 2.75 -0.45 0.13; O 1.27 2.15 -1.39; O 1.21 -1.41 2.20; O -1.37 0.20 -2.56; O -0.30 -2.92 0.01; Ga -0.29 -0.65 3.00; Zn 0.28 1.20 -2.85; In 2.99 0.82 -1.51; O -0.44 1.17 3.27", "formation_energy_eV": {"r²SCAN": 2.27, "HSE06": 2.01, "DD-PBE0": 2.03, "HISS": 2.29, "HSE06, relaxed": 1.98}}, {"site": "O 84 (In2Zn)", "trapped_electrons": {"of_the_highest_filled_level": "In with 3 O has 18% (and gains 0.53 e), In with 3 O has 16% (and gains 0.52 e)", "closest_of_those_metals": "In–In at 2.73 Å, against 3.16 in the perfect film"}, "film's_change": {"furthest_move": "Zn by 0.57 Å", "move_over_0.5_Å": "1 Zn", "bonds_made": "1 Zn–O"}, "atoms_within_3.5_Å_xyz": "In 0.18 1.74 0.51; In -1.80 0.13 -0.46; Zn 1.51 -2.04 0.39; O 1.38 1.96 -1.26; O -1.75 -0.95 1.97; O -0.28 -2.88 0.00; O -1.36 0.18 -2.56; O 2.90 -0.56 0.33; O 1.24 -1.45 2.32; Zn 0.35 1.16 -2.78; Ga -0.30 -0.70 3.10; O -1.32 3.00 -0.24; In 3.07 0.64 -1.45; O -0.29 1.15 3.29", "formation_energy_eV": {"r²SCAN": 2.59, "HSE06": 2.35, "DD-PBE0": 2.39, "HISS": 2.71, "HSE06, relaxed": 2.36}}], "level_(+2/0)_from_the_conduction_edge_eV": {"r²SCAN": 0.27, "HSE06": 0.12, "DD-PBE0": -0.24, "HISS": -0.14, "HSE06, relaxed": 0.07}, "methods_agree_on_its_sign": false, "notes": ["The defect was undone at 73 minima of charge +2, and gains of up to 0.11 eV were added back at 15 of all 514."], "run_times": ["rough r²SCAN relaxations of a search, in our DFT code, 117 runs (167 atoms): 230 to 1,055 s each on 4 vCPUs (AMD EPYC, Intel Xeon).", "relaxations with a learned potential, and not DFT, 2 runs (167 atoms): 89 to 90 s each on one shared H100.", "anneals by molecular dynamics, and relaxations with a learned potential, and not DFT, 2 runs (167 atoms): 155 to 182 s each on one shared H100.", "r²SCAN single points at the search's sites, with the search for lower states, in our DFT code, 7 runs (167 atoms): 12 to 89 s each on one H200.", "r²SCAN relaxation and single point, in our DFT code, 3 runs (167 to 168 atoms): 190 to 475 s each on 8 vCPUs (AMD EPYC, Intel Xeon).", "single points in HSE06, DD-PBE0, HISS, with the search for lower states, in our DFT code (167 atoms): 1,088 s on 16 vCPUs (Intel Xeon).", "HSE06 relaxation and single point, in our DFT code (167 atoms): 353 s on 16 vCPUs (AMD EPYC).", "single points in HSE06, DD-PBE0, HISS, with the search for lower states, in our DFT code, 2 runs (167 atoms): 40 to 43 s each on one H100.", "HSE06 relaxation and single point, in our DFT code (167 atoms): 29 s on one H100.", "single points in HSE06, DD-PBE0, HISS, with the search for lower states, in our DFT code, 16 runs (167 to 168 atoms): 36 to 50 s each on one H200.", "HSE06 relaxation and single point, in our DFT code, 5 runs (167 to 168 atoms): 23 to 31 s each on one H200.", "rough r²SCAN relaxations of a search, in our DFT code (168 atoms): 41 s on 8 vCPUs (AMD EPYC).", "single points in r²SCAN, HSE06, DD-PBE0, HISS, with the search for lower states, in our DFT code (168 atoms): 125 s on one H200.", "single points in HSE06, with the search for lower states, in our DFT code (168 atoms): 36 s on one H200.", "r²SCAN relaxation and single point, in our DFT code, 4 runs (167 atoms): 12 s each on one H200.", "the whole cell's rough r²SCAN force constants, by finite differences, in our DFT code, 15 runs (167 atoms): 118 to 154 s each on one H200.", "r²SCAN saddle search and single point, in our DFT code, 11 runs (167 atoms): 13 to 19 s each on one H200.", "HSE06 saddle search and single point, in our DFT code, 11 runs (167 atoms): 25 to 74 s each on one H200.", "the molecule O₂ in each method, in our DFT code (2 atoms): 291 s on 8 vCPUs (AMD EPYC).", "r²SCAN saddle search and single point, in our DFT code (167 atoms): 484 s on 8 vCPUs (AMD EPYC).", "HSE06 saddle search and single point, in our DFT code (167 atoms): 44 s on one H100.", "the whole cell's rough r²SCAN force constants, by finite differences, in our DFT code (167 atoms): 144 s on one H100."]}